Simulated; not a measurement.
{"formula": "MnNi12Sb3", "space_group": "P4/mmm", "property": "magnetocrystalline anisotropy and orbital moments", "method": {"name": "r²SCAN with spin–orbit coupling, in the projected form, by second variation, summed by tetrahedra", "program": "dft", "known_error": "On 20 ferromagnetic metals in our tests, given their measured structures and orders, it had the measured easy direction for 16 and the anisotropy constant within a factor of two for 10, but another order can reverse its sign. r²SCAN has no unique form for spins that can tilt. On 60 random magnets with small cells, in the DFT code but with smearing, older PAW data and coarser k-meshes, the spin–orbit part in its multicollinear form, which we trust less, differed from the projected form's by a median of 21%, and had the other sign for 6. In the projected form, second variation came within 10% of self-consistent runs for 56 of the 58 of those that had both."}, "notes": ["The anisotropy field is 2K/M, the magnetic hardness is √(K/μ₀M²), and the bound on the energy product is for a coercivity as large as that field.", "The anisotropy is for 0 K, and includes the dipolar energy. We haven't tested the orbital moments against measurements.", "An element's sites are numbered as they come in the structure.", "The remaining notes are on the crystal's structure and ground state.", "r²SCAN can give a metal moments that are too large, or that the real one lacks, and can choose the wrong order."], "caution": "The crystal's structure or ground state is in some doubt; see the notes after the results.", "structure": {"cell": {"a": 3.672, "c": 14.53}, "sites": [["Mn", "1a", 0, 0, 0], ["Ni", "1c", 0.5, 0.5, 0], ["Ni", "1d", 0.5, 0.5, 0.5], ["Ni", "2h", 0.5, 0.5, 0.2484], ["Ni", "4i", 0, 0.5, 0.1176], ["Ni", "4i", 0, 0.5, 0.3731], ["Sb", "1b", 0, 0, 0.5], ["Sb", "2g", 0, 0, 0.2432]], "relaxed_in": "r²SCAN", "starting_structure": "a calculated one from the Alexandria database"}, "values": {"anisotropy_constant_MJ_per_m3": 0.19, "anisotropy_energy_meV_per_magnetic_atom": 0.12, "easy_axis": "c", "direction_is_clear_of_the_k_point_error": true, "anisotropy_field_T": 1.2, "magnetic_hardness_parameter": 1.25, "bound_on_the_energy_product_kJ_per_m3": 30, "spin_magnetisation_T": 0.39, "orbital_moments_μB": {"spins along c": {"Mn": 0.015, "Ni1": 0.043, "Ni2": 0.009, "Ni3": 0.006, "Ni4": 0.033, "Ni5": 0.005}, "spins along a": {"Mn": 0.016, "Ni1": 0.049, "Ni2": 0.01, "Ni3": 0.014, "Ni4": 0.027, "Ni5": 0.002}}}, "ground_state": {"method": "r²SCAN", "program": "dft", "energy_above_hull_meV_per_atom": 28, "magnetic_order": "ferromagnetic", "kind_of_order_is_decided_in_this_method": false}, "notes_on_the_results": {"notes": ["Spin–orbit coupling is added to the collinear state by second variation. In r²SCAN the spin moments within atomic spheres are Mn 3.66, Ni1 0.82, Ni2 0.10, Ni3 0.17, Ni4 0.51, Ni5 −0.03 μB. The magnetic atoms are taken to be those of Mn and Ni1.", "The easy axis is c. Spins at right angles to it, along a, cost 0.117 meV per magnetic atom more, so K = 0.191 MJ/m³, to within about 0.029 from the k-points and how they are summed.", "In meV per magnetic atom, the energy along a less that along c is made of +0.229 from spin–orbit coupling in second variation with smearing, −0.035 from removing the smearing and −0.077 from the dipolar fields between the atoms (without a sample's shape). Half the change in each element's spin–orbit energy is Mn +0.017, Ni +0.164, Sb +0.041. That splits what two elements cause together equally between them, and would add up to the first part if second order were exact.", "Orbital moments are means over a site's atoms, projected on orthogonalised (Löwdin) atomic orbitals, in second variation, and positive where parallel to the atom's spin.", "The dipolar part is summed over the spin density of the run without spin–orbit coupling. It leaves out each atom's field on itself, taking an atom to be all the points that lie nearest to it.", "In its projected form, r²SCAN sees the spin density only along the direction that is being tested, so a tilt of the spins away from that direction has no exchange field.", "The finest k-mesh has 1,600 points. The directions' energies are summed on it by tetrahedra, which have no smearing but converge more slowly with the k-mesh. The density, the spin and orbital moments and the elements' shares have a Gaussian smearing of 0.1 eV. The PAW data and the cutoff, of 528 eV, are the defaults of the DFT code.", "The remaining notes are on the crystal's structure and ground state.", "The magnetic order is undecided, since the lowest states are too close to rank with confidence."]}, "run_times": {"this_property": ["r²SCAN single point (16 atoms, 200 k-points, spin-polarised): 47 s on 8 vCPUs (Intel Xeon).", "NumPy and SciPy, dipolar sum over the spin density: 9 s on 8 vCPUs (Intel Xeon).", "r²SCAN single point with force-theorem magnetic anisotropy, continued from the converged state (16 atoms, 200 k-points, 1,600-point k-mesh for the non-self-consistent bands, spin-polarised): 7.4 min on 8 vCPUs (Intel Xeon).", "Together these used 67 vCPU-minutes."]}}